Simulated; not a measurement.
{"subject": "ZnO with Y on 2.78% of the Zn sites (1.2×10²¹ cm⁻³)", "series": ["Dopants on 2.78% of the Zn sites of ZnO (1.2×10²¹ cm⁻³)", "Y on Zn in ZnO"], "host": {"name": "ZnO", "space_group": "P6_3mc", "conventional_vectors_ang": {"a": [3.235, 0.0, 0.0], "b": [-1.618, 2.802, 0.0], "c": [0.0, 0.0, 5.212]}, "about": "Its lattice was relaxed beforehand in our DFT code, with r²SCAN.", "conduction_edge_at": "Γ", "valence_edge_at": "Γ"}, "cell": {"about": "One neutral dopant in a periodic cell with the undoped lattice, so the dopants form an ordered array, all of them substitutional, with no pairs, clusters or compensating defects. It doesn't show whether so much can be dissolved, or how much of it would be active in a real sample. In particular, one neutral dopant can't form a negative DX centre by taking another's electron.", "formula": "Zn35O36Y", "nearest_dopants_apart_ang": 9.7, "vectors_ang": [[9.706, 0.0, 0.0], [4.853, 8.406, 0.0], [0.0, 0.0, 10.423]]}, "structure": {"method": "r²SCAN in VASP 6.6.1 (our patched build), on a k-mesh of 3×3×3, through Γ, with our own optimiser. PBEsol first relaxed 6 starts with no symmetry in a cell of 72 atoms: the dopant on its site, with its neighbours moved out or in, with a bond broken in either of two ways, and shaken. r²SCAN then relaxed the lowest few there, each with the symmetry that it nearly had, and the best once more with no symmetry and a bond stretched. A form with less symmetry is taken only if it's lower by about 0.03 eV. In r²SCAN, a dopant whose valence differs from the replaced atom's began with a moment, and unless one is given lost it, or was lower without it. A hybrid's own relaxation, which wasn't run, might trap a carrier that this leaves free.", "site": "Zn site, beside 4 O", "point_group": "3m", "keeps_the_site's_symmetry": true, "dopant's_move_ang": 0.08, "bonds_ang": ["O 2.121", "O 2.121", "O 2.121", "O 2.153"], "the_replaced_atom's_bonds_ang": ["O 1.971", "O 1.971", "O 1.971", "O 1.978"], "atoms_near_the_dopant_ang": ["Y 0.000 0.000 0.000", "O -1.761 -1.017 -0.603", "O 0.000 2.034 -0.603", "O 1.761 -1.017 -0.603", "O 0.000 0.000 2.153", "O 0.000 0.000 -2.993", "Zn -1.690 -0.976 -2.605", "Zn 0.000 1.951 -2.605", "Zn 1.690 -0.976 -2.605", "Zn 1.655 2.861 0.098", "Zn -1.650 -2.864 0.098", "Zn 3.305 0.003 0.098", "Zn 1.650 -2.864 0.098", "Zn -3.305 0.003 0.098", "Zn -1.655 2.861 0.098", "Zn -1.644 -0.949 2.776", "Zn 0.000 1.899 2.776", "Zn 1.644 -0.949 2.776", "O 3.223 1.861 -0.543", "O 0.000 -3.721 -0.543", "O -3.223 1.861 -0.543", "O 1.606 2.792 2.065", "O -1.615 -2.787 2.065", "O 3.221 -0.005 2.065", "O 1.615 -2.787 2.065", "O -3.221 -0.005 2.065", "O -1.606 2.792 2.065"]}, "lattice_strain": {"method": "r²SCAN in VASP 6.6.1 (our patched build): the doped cell's stress, less the undoped cell's and corrected for the plane waves' cutoff and the forces left on its atoms, over the host's stiffness. This is the strain that would free the cell, to first order, averaged over the dopant's orientations. It includes the free carriers' own effect. The bands below are at the undoped lattice, and the gap's further change is the undoped host's under this strain, in r²SCAN.", "known_error": "Against measured lattices, for 17 dopants in Si, Ge, diamond, GaAs, GaSb and two oxides, the median error in the strain over the dopants' density was 0.25 Å³, or 9%, with every sign right, which passed our check. In those oxides, Nb's in SrTiO₃ was 1% too large, and Sn's in In₂O₃ 37% too small. It has no layered host.", "mean_linear_strain_percent": 0.509, "by_axis_percent": {"across c": 0.639, "along c": 0.249}, "linear_strain_over_the_dopants'_density_ang3": 4.33, "gap's_further_change_eV": -0.018}, "bands": {"method": "Each method is a self-consistent run in VASP 6.6.1 (our patched build) on the structure above, with a Gaussian smearing of 0.08 eV and no spin–orbit coupling. Our own script unfolds its orbitals by projecting them on the host's Bloch states. A doped cell's band edge is where most of the weight of the host's edge state has gone, so the dopant's own states may lie in the gap beyond it. Where the dopant splits degenerate states, an edge or valley is the mean of those that fold onto one k-point of the cell. Changes are from the same cell with no dopant, and an edge's own shift is against the mean potential at the cores of the host's atoms beyond the dopant's neighbours. A share on an atom is that of the weight within all the atoms' spheres. Carriers count as free where over half of their orbital (or 35%, if that gives a whole number of them) lies on the host's few states nearest the edge, or nearly all on its nearest dozen, and the edge itself holds some. Two filled orbitals that share one such state evenly count as one. The plane waves reach 430 eV, with the PAW files O_GW, Y_sv and Zn_GW. The undoped host's Fermi surface for that many carriers comes from fine k-meshes of its primitive cell, in the same method, at 0 K, and gives the rigid bands' values. The unfolded band's shift and slope at one pair of k-points then give the values with the dopant, and those with the same carriers in a uniform background in its place. Those points lie away from the array's Bragg planes, on HSE06's surface for the nearest of 0.5, 1, 2 or 3 carriers in the cell. An ordered array also slows an orbital just by mixing in the host's states that it folds nearby, as a random alloy wouldn't. So the slope is divided by that which the same mixture of up to 14 of the nearest would have in the rigid bands. The Fermi level and the edges keep the array's repulsion between those states, except among nearly level ones, whose mean is taken. The optical mass is ne²/ε₀ωp², with ωp unscreened, so a measured plasma edge lies lower by about √ε∞. It has no enhancement by phonons. None of these functionals has the carriers' dynamical screening, which narrows a real doped crystal's gap, and only the hybrid has part of their exchange. The absorption edge is the lowest vertical transition that the carriers don't block, whether or not it's allowed, with no excitons or band tails. The band that holds no carriers is taken to shift as its edge does. The array folds host states near the conduction edge onto each other, and the dopant's self-consistent potential mixes them. The scattering potential is the root-mean-square matrix element between those that first become nearly level, about 1.05 eV from the edge and 0.60 Å⁻¹ apart, times the cell's volume. Where a second band is nearly level at the same wavevector, the mean includes the element with it too, which may be zero by symmetry. In the Born approximation the rate of scattering between them goes as its square. It isn't a mobility, and says nothing of scattering between other states. It's left out where the dopant mixes them strongly with further levels.", "known_error": "The masses missed our check against measured plasma energies: for 10 pairs of host and dopant, HSE06's median error was 32%, and the meta-GGAs' 19 to 34%. In HSE06, Mo in In₂O₃ got no mass, and counts as a miss. P in Ge was within 1%, Sn in In₂O₃ about 10% too light, C in GaAs 45% too heavy, and Nb in SrTiO₃ 65% too light. Two labs' masses for Al in ZnO themselves differ by a factor of 1.8. The rise of the absorption edge, or of the Fermi level over the valence edge, missed our check: for 10 donors in oxides and GaN, HSE06's was always above the measured one, by a median of 0.24 eV, or 82%, and the meta-GGAs' by 0.23 to 0.29 eV. It had the right order in 39 of the 41 pairs of one lab's samples that differ by over 0.05 eV. The gap's narrowing by carriers missed our check: for Si in β-Ga₂O₃ and Zn in GaAs, HSE06 gave only about 12% of that inferred from measurements, and the meta-GGAs about 5%. In our tests on F in ZnO and Al in Si, a cutoff of 620 eV with finer grids moved the meta-GGAs' change of gap, Fermi level and mass by at most 1%. For Al in 54 atoms of Si, a finer k-mesh moved HSE06's by 3%, 1% and under 1%. The array's shape matters. For 147 dopants in two shapes of cell, scaled to one concentration, r²SCAN's change of gap differed by a median of 0.012 eV (28% of it), and for one in ten by over 0.04 eV, or more than its own size. Between two shapes of cell, for 120 donors and acceptors in r²SCAN, the dopant's effect on the Fermi level differed by a median of 0.006 eV (2% of its depth), and for one in ten by over 0.04 eV (9%). Its effect on the mass differed by under 4% of the mass for nine in ten.", "HSE06, a screened hybrid": {"k_mesh": "2×2×2, shifted off Γ", "spin": "It was run without spin.", "outcome": "Each dopant gives 1 free electron to the host's conduction band, or 1.2×10²¹ cm⁻³.", "undoped_gap_eV": 2.514, "gap_change_eV": -0.079, "conduction_edge": {"shift_eV": -0.106, "weight_kept_percent": 96, "on_the_dopant_percent": 1.7}, "valence_edge": {"shift_eV": -0.027, "weight_kept_percent": 91, "on_the_dopant_percent": 0.1}, "free_electrons": {"with_the_dopant": {"fermi_level_above_the_conduction_edge_eV": 1.192, "fermi_level_above_the_valence_edge_eV": 3.627, "absorption_edge's_rise_eV": 1.253, "optical_mass_in_electron_masses": 0.438, "unscreened_plasma_energy_eV": 1.92}, "undoped_in_a_uniform_background": {"gap_change_eV": -0.136, "fermi_level_above_the_conduction_edge_eV": 1.214, "absorption_edge's_rise_eV": 1.219, "optical_mass_in_electron_masses": 0.437, "unscreened_plasma_energy_eV": 1.93}, "undoped_with_rigid_bands": {"fermi_level_above_the_conduction_edge_eV": 1.175, "absorption_edge's_rise_eV": 1.316, "optical_mass_in_electron_masses": 0.447, "optical_mass_by_axis": {"across c": 0.453, "along c": 0.435}, "unscreened_plasma_energy_eV": 1.9, "states_at_the_fermi_level_per_eV_cm3": 1.9e+21}}, "band_at_the_fermi_surface": {"slope_over_the_undoped_band's": 1.02, "with_only_the_seven_nearest_put_down_to_the_array": 1.02, "with_the_array's_own_slowing": 1.01, "weight_kept_percent": 97, "on_the_dopant_percent": 1.5, "mostly_in_its_shell": "s", "on_the_replaced_atom_when_undoped_percent": 1.3}, "scattering_potential_for_electrons_eV_ang3": 35.0}, "r²SCAN, a meta-GGA": {"k_mesh": "4×4×4, shifted off Γ", "spin": "It was run without spin.", "outcome": "Each dopant gives 1 free electron to the host's conduction band, or 1.2×10²¹ cm⁻³.", "undoped_gap_eV": 1.232, "gap_change_eV": 0.035, "conduction_edge": {"shift_eV": 0.016, "weight_kept_percent": 96, "on_the_dopant_percent": 1.7}, "valence_edge": {"shift_eV": -0.019, "weight_kept_percent": 90, "on_the_dopant_percent": 0.1}, "free_electrons": {"with_the_dopant": {"fermi_level_above_the_conduction_edge_eV": 1.194, "fermi_level_above_the_valence_edge_eV": 2.461, "absorption_edge's_rise_eV": 1.363, "optical_mass_in_electron_masses": 0.47, "unscreened_plasma_energy_eV": 1.86}, "undoped_in_a_uniform_background": {"gap_change_eV": -0.025, "fermi_level_above_the_conduction_edge_eV": 1.222, "absorption_edge's_rise_eV": 1.332, "optical_mass_in_electron_masses": 0.469, "unscreened_plasma_energy_eV": 1.86}, "undoped_with_rigid_bands": {"fermi_level_above_the_conduction_edge_eV": 1.216, "absorption_edge's_rise_eV": 1.35, "optical_mass_in_electron_masses": 0.47, "optical_mass_by_axis": {"across c": 0.477, "along c": 0.457}, "unscreened_plasma_energy_eV": 1.86, "states_at_the_fermi_level_per_eV_cm3": 2e+21}, "rigid_bands'_change_with_spin_orbit_coupling": {"fermi_level's_depth_eV": 0.001, "optical_mass_percent": 0}}, "band_at_the_fermi_surface": {"slope_over_the_undoped_band's": 1.0, "with_only_the_seven_nearest_put_down_to_the_array": 1.0, "with_the_array's_own_slowing": 0.99, "weight_kept_percent": 97, "on_the_dopant_percent": 1.4, "mostly_in_its_shell": "s", "on_the_replaced_atom_when_undoped_percent": 1.2}, "scattering_potential_for_electrons_eV_ang3": 29.0}, "TASK, a meta-GGA made for band gaps": {"k_mesh": "4×4×4, shifted off Γ", "spin": "It was run without spin.", "outcome": "Each dopant gives 1 free electron to the host's conduction band, or 1.2×10²¹ cm⁻³.", "undoped_gap_eV": 2.069, "gap_change_eV": -0.004, "conduction_edge": {"shift_eV": -0.017, "weight_kept_percent": 96, "on_the_dopant_percent": 1.5}, "valence_edge": {"shift_eV": -0.013, "weight_kept_percent": 90, "on_the_dopant_percent": 0.1}, "free_electrons": {"with_the_dopant": {"fermi_level_above_the_conduction_edge_eV": 1.124, "fermi_level_above_the_valence_edge_eV": 3.189, "absorption_edge's_rise_eV": 1.258, "optical_mass_in_electron_masses": 0.46, "unscreened_plasma_energy_eV": 1.88}, "undoped_in_a_uniform_background": {"gap_change_eV": -0.068, "fermi_level_above_the_conduction_edge_eV": 1.15, "absorption_edge's_rise_eV": 1.22, "optical_mass_in_electron_masses": 0.458, "unscreened_plasma_energy_eV": 1.88}, "undoped_with_rigid_bands": {"fermi_level_above_the_conduction_edge_eV": 1.139, "absorption_edge's_rise_eV": 1.277, "optical_mass_in_electron_masses": 0.46, "optical_mass_by_axis": {"across c": 0.467, "along c": 0.446}, "unscreened_plasma_energy_eV": 1.88, "states_at_the_fermi_level_per_eV_cm3": 2e+21}}, "band_at_the_fermi_surface": {"slope_over_the_undoped_band's": 1.0, "with_only_the_seven_nearest_put_down_to_the_array": 1.0, "with_the_array's_own_slowing": 0.99, "weight_kept_percent": 97, "on_the_dopant_percent": 1.3, "mostly_in_its_shell": "s", "on_the_replaced_atom_when_undoped_percent": 1.2}, "scattering_potential_for_electrons_eV_ang3": 38.0}, "LAK, a meta-GGA made for gaps and bonding": {"k_mesh": "4×4×4, shifted off Γ", "spin": "It was run without spin.", "outcome": "Each dopant gives 1 free electron to the host's conduction band, or 1.2×10²¹ cm⁻³.", "undoped_gap_eV": 1.465, "gap_change_eV": 0.047, "conduction_edge": {"shift_eV": 0.028, "weight_kept_percent": 96, "on_the_dopant_percent": 1.8}, "valence_edge": {"shift_eV": -0.018, "weight_kept_percent": 90, "on_the_dopant_percent": 0.1}, "free_electrons": {"with_the_dopant": {"fermi_level_above_the_conduction_edge_eV": 1.158, "fermi_level_above_the_valence_edge_eV": 2.67, "absorption_edge's_rise_eV": 1.339, "optical_mass_in_electron_masses": 0.47, "unscreened_plasma_energy_eV": 1.86}, "undoped_in_a_uniform_background": {"gap_change_eV": -0.009, "fermi_level_above_the_conduction_edge_eV": 1.185, "absorption_edge's_rise_eV": 1.309, "optical_mass_in_electron_masses": 0.469, "unscreened_plasma_energy_eV": 1.86}, "undoped_with_rigid_bands": {"fermi_level_above_the_conduction_edge_eV": 1.181, "absorption_edge's_rise_eV": 1.315, "optical_mass_in_electron_masses": 0.469, "optical_mass_by_axis": {"across c": 0.475, "along c": 0.458}, "unscreened_plasma_energy_eV": 1.86, "states_at_the_fermi_level_per_eV_cm3": 2e+21}}, "band_at_the_fermi_surface": {"slope_over_the_undoped_band's": 1.0, "with_only_the_seven_nearest_put_down_to_the_array": 1.0, "with_the_array's_own_slowing": 0.99, "weight_kept_percent": 97, "on_the_dopant_percent": 1.5, "mostly_in_its_shell": "s", "on_the_replaced_atom_when_undoped_percent": 1.2}, "scattering_potential_for_electrons_eV_ang3": 30.0}, "agreement": "The methods agree on the number of free carriers. At the undoped lattice the gap narrows in HSE06, and widens in r²SCAN and LAK, and changes by no more than 0.01 eV in TASK. Against the rigid bands', the optical mass changes by no more than 8% in HSE06, r²SCAN, TASK and LAK."}, "run_times": ["PBEsol relaxation of a doped cell in VASP, 6 runs (72 atoms): 455 to 1,132 s each on 8 vCPUs (AMD EPYC).", "r²SCAN relaxation of a doped cell in VASP, 2 runs (72 atoms): 2,248 to 3,368 s each on 32 vCPUs (Intel Xeon).", "r²SCAN bands of the doped cell in VASP (72 atoms): 785 s on 32 vCPUs (Intel Xeon).", "r²SCAN stress of the doped cell in VASP (72 atoms): 2,120 s on 16 vCPUs (Intel Xeon).", "r²SCAN stress of the undoped cell in VASP (72 atoms): 1,327 s on 16 vCPUs (AMD EPYC).", "r²SCAN bands of the undoped cell in VASP (72 atoms): 397 s on 32 vCPUs (AMD EPYC).", "r²SCAN bands of the undoped cell with carriers in a uniform background in VASP (72 atoms): 631 s on 32 vCPUs (AMD EPYC).", "TASK bands of the doped cell in VASP (72 atoms): 1,205 s on 32 vCPUs (Intel Xeon).", "TASK bands of the undoped cell in VASP (72 atoms): 701 s on 32 vCPUs (AMD EPYC).", "TASK bands of the undoped cell with carriers in a uniform background in VASP (72 atoms): 795 s on 32 vCPUs (AMD EPYC).", "LAK bands of the doped cell in VASP (72 atoms): 782 s on 32 vCPUs (AMD EPYC).", "LAK bands of the undoped cell in VASP (72 atoms): 556 s on 32 vCPUs (AMD EPYC).", "LAK bands of the undoped cell with carriers in a uniform background in VASP (72 atoms): 616 s on 32 vCPUs (AMD EPYC).", "HSE06 bands of the doped cell in VASP (72 atoms): 6,685 s on 32 vCPUs (AMD EPYC).", "HSE06 bands of the undoped cell in VASP (72 atoms): 3,887 s on 32 vCPUs (Intel Xeon).", "HSE06 bands of the undoped cell with carriers in a uniform background in VASP (72 atoms): 5,022 s on 32 vCPUs (AMD EPYC)."]}